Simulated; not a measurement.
{"formula": "Y2GeO5", "space_group": "C2/c", "property": "lattice thermal conductivity", "of": {"temperature_K": 600}, "method": {"name": "the phonons' Boltzmann equation with three-phonon, four-phonon and isotope scattering, and wave-like tunnelling between branches, on forces from r²SCAN", "program": "The DFT code, phono3py 4.13 and FourPhonon 1.3, with our own scripts for the force constants", "known_error": "In our test of r²SCAN near 300 K on 7 crystals with such strongly damped phonons, it was typically a factor of 1.4 from the measured value, and mostly too low."}, "notes": ["The conductivity is a mean over directions, for the perfect lattice as it is at 0 K, whether or not that survives to this temperature.", "The force constants were fitted to the forces in 70 randomly displaced supercells, with Born charges found by perturbation theory with r²SCAN.", "The strongest bonds set the cubic forces' share, which says little of a loosely held atom.", "The carriers' medians are weighted by the heat that each mode carries, and that of the free path needn't be the product of the other two. These medians follow whichever modes still carry the heat, so more scattering can raise them.", "Branches are counted from the lowest at each wavevector.", "The phonons' mesh has 210 wavevectors, and a listed mode's share of the heat is that of all its equivalent wavevectors together. The modes nearest Γ also stand for the longer waves that the mesh misses, so their shares, and those of the lowest frequencies, depend on the mesh.", "Tunnelling between branches is in the conductivity, and is left out of the shares of the heat and of the medians.", "The grains' walls are taken to scatter every phonon. The values by axis within one grain have the bulk crystal's tunnelling.", "An element's sites are numbered in the order in which the structure lists them.", "Wavevectors q are in the reciprocal axes of the conventional cell.", "The remaining notes are on the crystal's structure and ground state.", "The gap in r²SCAN is typically 20 to 30% too narrow, by our tests."], "caution": "Some of these results are doubtful; see the notes after them.", "values": {"conductivity_W_per_m_K": 2.0, "conductivity_by_axis_W_per_m_K": {"a": 2.0, "b": 2.0, "c": 1.9}, "isotopically_pure_conductivity_W_per_m_K": 2.0, "conductivity_in_100_nm_grains_W_per_m_K": 1.8, "conductivity_by_axis_within_one_100_nm_grain_W_per_m_K": {"a": 1.8, "b": 1.8, "c": 1.7}, "frequency_below_which_heat_is_carried_in_100_nm_grains_cm-1": {"50%": 62, "90%": 275}, "percent_of_heat_by_the_lowest_three_branches_in_100_nm_grains": 60, "lattice_thermal_diffusivity_mm2_per_s": 0.72, "isochoric_heat_capacity_MJ_per_m3_K": 2.71, "heat_carriers": {"median_free_path_nm": 9.4, "median_speed_km_per_s": 2.8, "median_lifetime_ps": 2.9, "percent_of_heat_capacity_that_carries_half_the_heat": 0.67}, "frequency_below_which_heat_is_carried_cm-1": {"50%": 55, "90%": 233}, "percent_of_heat_by_frequency_cm-1": {"0 to 50": 44, "50 to 100": 32, "100 to 150": 9, "150 to 200": 4, "200 to 250": 2, "250 to 300": 2, "300 to 350": 1, "350 to 400": 1, "400 to 450": 1, "over 450": 5}, "percent_of_heat_by_branch": {"1": 26, "2": 30, "3": 11, "4": 4, "5": 3, "6": 2, "7 to 96": 25}, "modes_that_carry_the_most_heat": [{"branch": 2, "at": "q = (0, 0, 1/5)", "equivalent_wavevectors": 2, "frequency_cm-1": 27, "speed_km_per_s": 4.2, "lifetime_ps": 18, "percent_of_heat": 4.2}, {"branch": 2, "at": "q = (1/3, 0, −1/5)", "equivalent_wavevectors": 2, "frequency_cm-1": 25, "speed_km_per_s": 3.3, "lifetime_ps": 23, "percent_of_heat": 3.4}, {"branch": 1, "at": "q = (0, 1/7, 1/5)", "equivalent_wavevectors": 4, "frequency_cm-1": 33, "speed_km_per_s": 3.7, "lifetime_ps": 11, "percent_of_heat": 3.3}, {"branch": 2, "at": "q = (0, 1/7, 0)", "equivalent_wavevectors": 2, "frequency_cm-1": 25, "speed_km_per_s": 3.5, "lifetime_ps": 21, "percent_of_heat": 3.2}, {"branch": 1, "at": "q = (1/3, 0, 0)", "equivalent_wavevectors": 2, "frequency_cm-1": 30, "speed_km_per_s": 3.3, "lifetime_ps": 19, "percent_of_heat": 2.9}, {"branch": 2, "at": "q = (1/3, 1/7, −1/5)", "equivalent_wavevectors": 4, "frequency_cm-1": 38, "speed_km_per_s": 3.4, "lifetime_ps": 9.5, "percent_of_heat": 2.4}, {"branch": 2, "at": "q = (1/3, 1/7, 0)", "equivalent_wavevectors": 4, "frequency_cm-1": 42, "speed_km_per_s": 3.5, "lifetime_ps": 6.6, "percent_of_heat": 1.9}, {"branch": 1, "at": "q = (1/3, 1/7, 0)", "equivalent_wavevectors": 4, "frequency_cm-1": 35, "speed_km_per_s": 3.4, "lifetime_ps": 7.1, "percent_of_heat": 1.8}], "heat_capacity_weighted_anharmonic_linewidth_percent_of_frequency": 4.8, "cubic_forces_at_classical_thermal_displacements_percent_of_harmonic": 21, "four_phonon_percent_of_heat_carrying_phonons_scattering": 14, "tunnelling_percent_of_conductivity": 37}, "structure": {"cell": {"a": 14.874, "b": 6.837, "c": 10.466, "beta": 121.89}, "sites": [["Y", "8f", 0.0351, 0.2422, 0.4648], ["Y", "8f", 0.1376, 0.1281, 0.837], ["Ge", "8f", 0.1847, 0.4056, 0.3086], ["O", "8f", 0.0168, 0.0973, 0.8973], ["O", "8f", 0.0841, 0.4958, 0.1344], ["O", "8f", 0.1167, 0.2028, 0.3232], ["O", "8f", 0.1965, 0.1541, 0.6757], ["O", "8f", 0.2042, 0.4259, 0.9461]], "relaxed_in": "r²SCAN", "starting_structure": "a measured one from the Crystallography Open Database"}, "ground_state": {"method": "r²SCAN", "program": "dft", "energy_above_hull_meV_per_atom": 0, "magnetic_order": "none"}, "notes_on_the_results": {"notes": ["The conductivity would be 11% higher without four-phonon scattering, and unchanged in the relaxation-time approximation.", "Our own correction for the longest sound waves, which phono3py's mesh samples poorly, gives 10% of the conductivity.", "Tunnelling isn't calculated again for the mean values without four-phonon scattering, with one isotope of each element and in grains, but is held at 0.73 W/(m K).", "By the fitted force constants, the lowest optical mode at Γ is 62 cm⁻¹, with 58% of its kinetic energy on Y (47% on Y2 and 10% on Y1), 28% on O (17% on O5) and 14% on Ge; and the lowest mode of the waves that double the cell, at q = (1, 0, 1/2), is 44 cm⁻¹, with 56% of its kinetic energy on Y (38% on Y2 and 18% on Y1), 26% on O and 18% on Ge.", "At 600 K its phonons are strongly damped. Heat then also shifts their frequencies, which is left out, and can change the value by a third or more.", "A separate calculation of its harmonic spectrum, by frozen waves, found no imaginary mode at its own wavevectors."]}, "run_times": {"this_property": ["Drawing of randomly displaced supercells: 4 s on 4 vCPUs (AMD EPYC).", "r²SCAN single point, 74 runs: from 10 s (96 atoms, 2 k-points) to 57 s (160 atoms, 6 k-points) on 16 vCPUs (AMD EPYC), summing to 25 min.", "r²SCAN DFPT permittivity and Born charges with their ground state (32 atoms, 24 k-points, further k-points of its own for the field's response): 35 s on 16 vCPUs (AMD EPYC).", "phono3py and FourPhonon, phonon Boltzmann transport with three-phonon scattering and randomly sampled four-phonon processes, after a fit of force constants to given forces (32 atoms, 210 three-phonon q-points): 15 min on 16 vCPUs (AMD EPYC).", "Together these used 11 vCPU-hours."]}}